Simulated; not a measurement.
{"formula": "Sr6Ni2RuO12", "space_group": "C2/m", "property": "magnetic moments under pressure", "method": {"name": "r²SCAN+U (U = 2.4 eV on Ni), from cells of slightly less and more volume with the shape and atoms relaxed, at 0 K", "program": "dft", "known_error": "In our tests of r²SCAN on three strongly magnetic metals, the net moment's fall with pressure was within 12% of the measured one in two of them, but three times too small in YFe₂, and in 29 crystals whose d ln m/d ln V was 1 or more, another meta-GGA found no magnetic order in half, and typically differed by a factor of two in the rest."}, "notes": ["The remaining notes are on the crystal's structure and ground state.", "r²SCAN+U can choose the wrong magnetic order, or give one to a crystal that really has none."], "caution": "The crystal's structure or ground state is in some doubt; see the notes after the results.", "values": {"log_moment_slope_with_log_volume": 0.95, "hydrostatic_bulk_modulus_GPa": 121}, "structure": {"cell": {"a": 16.412, "b": 5.445, "c": 6.787, "beta": 113.7}, "sites": [["Sr", "4i", 0.1246, 0, 0.7183], ["Sr", "4i", 0.2189, 0, 0.2855], ["Sr", "4i", 0.4515, 0, 0.7078], ["Ni", "4i", 0.3324, 0, 0.9997], ["Ru", "2a", 0, 0, 0], ["O", "4e", 0.25, 0.25, 0], ["O", "4i", 0.0537, 0, 0.3189], ["O", "4i", 0.2818, 0, 0.6859], ["O", "4i", 0.3859, 0, 0.3141], ["O", "8j", 0.0815, 0.248, 0.9995]], "relaxed_in": "r²SCAN+U (U = 2.4 eV on Ni)", "starting_structure": "a guess, made by putting other elements into another crystal's structure, and relaxing or resizing it with learned potentials"}, "ground_state": {"method": "r²SCAN+U", "program": "dft", "energy_above_hull_meV_per_atom": 1, "magnetic_order": "ferromagnetic", "kind_of_order_is_decided_in_this_method": false}, "notes_on_the_results": {"notes": ["With 2% less and more volume (steps of 0.02 in ln V), and the shape and atoms relaxed, in the same magnetic order, the pressure changes by +2.55 and −2.28 GPa, which is a bulk modulus of 121 GPa. Each 1% of volume changes a by 0.35%, b by 0.34% and c by 0.31%, and the angles too.", "The integral of the spin density's size, which is 0.27 μB per atom, changes by −1.88% when squeezed and by +1.94% when stretched, so d ln m/d ln V is 0.95. The net moment doesn't change.", "The remaining notes are on the crystal's structure and ground state.", "The magnetic order is undecided, since the lowest states are too close to rank with confidence.", "The crystal comes out as a metal with its U, which suits insulators: a U favours moments, and an order of charges or orbitals that would open a gap can be missed.", "The ground state leaves out spin–orbit coupling, which is strong on Ru, and can change or remove the moments, and with them the order and any gap."]}, "run_times": {"this_property": ["r²SCAN+U relaxation in a fixed cell, 9 runs (21 atoms, 320 k-points, spin-polarised): from 74 s (3 steps) to 1.8 min (4 steps) on 16 vCPUs (AMD EPYC), summing to 14 min."]}}